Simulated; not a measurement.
{"formula": "Mg6AgAu", "space_group": "P-6m2", "property": "Mössbauer parameters", "of": {"nucleus": "197Au"}, "method": {"name": "r²SCAN", "program": "dft", "known_error": "Those of linear gold(I) were 11 to 38% too small, and those of square-planar gold(III) up to 1.9 mm/s off, most of all where the measured one is near zero."}, "notes": ["Spin–orbit coupling is left out, which can move the gradients at and beside Au. In our tests it moved some heavy elements' by next to nothing, and Bi's in Bi₂Se₃ by over half.", "The line was fitted to shifts from −1.47 to +2.45 mm/s, so one outside that range may be further off."], "structure": {"cell": {"a": 6.087, "c": 4.822}, "sites": [["Mg", "3j", 0.4941, 0.5059, 0], ["Mg", "3k", 0.8382, 0.1618, 0.5], ["Ag", "1a", 0, 0, 0], ["Au", "1d", "1/3", "2/3", 0.5]], "relaxed_in": "r²SCAN", "starting_structure": "a calculated one from the Open Quantum Materials Database"}, "values": {"sites": {"Au": {"isomer_shift_mm_per_s": null, "quadrupole_splitting_mm_per_s": -0.64, "Vzz_1e21_V_per_m2": -6.05, "asymmetry": 0, "Vzz_axis": "along c"}}}, "ground_state": {"method": "r²SCAN", "program": "dft", "energy_above_hull_meV_per_atom": 44, "magnetic_order": "none"}, "notes_on_the_results": {"notes": ["The parameters are for atoms at rest. Velocities are for the γ ray of 77.3 keV. The splitting has the sign of eQVzz, for the ground level's tabulated quadrupole moment Q of +547 mb (Stone, IAEA, INDC(NDS)-0833, 2021).", "At Au the isomer shift comes out as +4.37 mm/s.", "By Löwdin's projections in the DFT code, Au's d orbitals hold 9.82 electrons, and dxy + dx²−y² − (dxz + dyz)/2 − dz² is +0.01, with z along the axis of Vzz. These counts move charge from anions to cations, so they compare only between sites with like neighbours, and to about 0.03 electron. A positive imbalance makes Vzz more positive, but uneven p orbitals, which aren't counted, often outweigh it.", "The isomer shift is against a source in Pt, from the density at the nucleus by a straight line that is fitted to the measured shifts of 12 sites. It misses those by nearly a fifth of their range, so the shift isn't given as a value."]}, "run_times": {"this_property": ["r²SCAN single point with electric field gradients (8 atoms, 3,332 k-points): 73 s on 4 vCPUs (Intel Xeon).", "r²SCAN single point with electric field gradients on a coarser k-mesh as a check (8 atoms, 1,573 k-points): 61 s on 4 vCPUs (Intel Xeon).", "r²SCAN single point (8 atoms, 640 k-points): 21 s on 4 vCPUs (Intel Xeon).", "Together these used 10 vCPU-minutes."]}}